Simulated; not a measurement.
{"reaction": "[Cu(H₂O)₄]⁺ + C₂H₃N₃ ⇌ [Cu(C₂H₃N₃)(H₂O)₂]⁺ + 2 H₂O", "what": "Binding of C₂H₃N₃, to give Cu(I) with 1 × 1,2,3-triazole, at a net charge of +1", "ligand": {"name": "1,2,3-triazole", "as_a_neutral_molecule": "C₂H₃N₃", "SMILES_without_its_movable_protons,_and_with_its_donors_numbered": "c1c[n-:1][n:2][n:3]1"}, "about": "An equilibrium in water at 25 °C and infinite dilution, of the sort that decides what wet etches, cleans and polishes dissolve and keep in solution. A complex here has one central atom, and is given in its lowest form found, with whatever number of bound waters that has. Ions and ligands are crossed to fill series, so many of these species would really precipitate, polymerise or react further, or form too slowly to be seen, and none of that is considered.", "series": ["Binding of C₂H₃N₃, to give M(I) with 1 × 1,2,3-triazole, at a net charge of +1", "Binding of L, with a charge of 0, to give Cu(I) with 1 × L, at a net charge of +1", "Binding of C₂H₃N₃, to give Cu(I) with n × 1,2,3-triazole, at a net charge of +1"], "method": {"solvent": "There are two models of the water, both inside a continuum. The fuller one gives each solute 12 explicit outer waters, beyond any that are bound to its centre. The other has no outer waters. The continuum has no hydrogen bonds, and hydrates small or highly charged ions too weakly, so without outer waters a reaction that neutralises charge is often too favourable by many powers of ten.", "structures": "The learned potential OrbMol-v2, with a cheap continuum and corrections from DFT, searched the number of bound waters, the donors, the protons' places, the shape and the conformation. The lowest forms were then relaxed in B3LYP-D4 by PySCF, in C-PCM water with SMD's radii, with def2-SVP on H to F, def2-TZVP on heavier atoms (less the main groups' f functions), and diffuse functions on N, chalcogens and halogens. They were ranked by their free energy in ωB97M-V, the main method, less 8 kJ/mol for each bound water, which is our estimate of its gain from outer waters. The lowest was given outer waters, as were any close second and any likely form with one or two more bound waters, which may last only among outer ones. The lowest of those was then taken, by that method and the potential's vibrations, or by DFT's own where those were in doubt. It's used in every method. The model with no outer waters uses the form from which that cluster was begun, which needn't be its own lowest. Except under its clusters, a species is described below as it is with no outer waters.", "outer_waters": "The learned potential searched about 250 arrangements of the outer waters on that form, and B3LYP-D4 relaxed the whole of the likeliest cluster in which the solute keeps its protons and ligands. Its vibrations are from one-sided differences of DFT's forces, less the potential's estimate of their anharmonic error. A solute X has the chemical potential of X(H₂O)₁₂, less that of (H₂O)₁₂ at a twelfth of the liquid's concentration. One minimum so stands for the liquid's many arrangements. Bound waters may come off as it relaxes, which leaves more than 12 outer ones, and those further ones are subtracted at water's own chemical potential. The solute's conformation isn't searched again among the waters, so it may keep an inner hydrogen bond that they would really open. A free ligand, or an ion with only water's ligands, usually has the mean of two or three independent searches. Any CCSD(T) value with outer waters is ωB97M-V's, plus what CCSD(T) changes in the reaction without them, in which each proton is for this counted as H₃O⁺ less H₂O. There is none if a species has another form among the waters.", "free_energies": "All methods share the terms for nuclear motion: a rigid rotor with B3LYP-D4's unscaled harmonic vibrations, from differences of its forces, with Grimme's free-rotor entropy for modes under about 100 cm⁻¹. Small imaginary wavenumbers, which waters' nearly free turns often give, count as real. The terms include the spin's multiplicity and the symmetry number, which for a complex and its clusters is that of its donors on the nearest ideal polyhedron, halved if it's chiral and its ligand isn't. A linear complex has the whole molecule's, if that is larger. Other forms, conformers and orbital degeneracy aren't counted. Solutes are at 1 mol/L, and water is the pure liquid.", "energies": "Final energies are single points by PySCF, in the def2-TZVPD basis with density fitting, in SMD's continuum of water at 25 °C, with SMD18's radii for Br and I and at least 2 Å for each metal. Elements past Kr have def2's scalar-relativistic core potentials, and there is no other relativity, no spin–orbit coupling and no counterpoise correction. The second continuum is C-PCM, with 1.2 times the van der Waals radii (1.32 Å for H, and at least 2.4 Å for metals) and no surface tensions. The values in a vacuum are on the same structures. There most ions with two or more negative charges don't bind their last electrons, which only the basis holds in. CCSD(T) is a composite estimate of its basis limit in a vacuum, with ωB97M-V's solvation energy added: Hartree–Fock in quadruple zeta, MP2's correlation extrapolated from triple and quadruple zeta (both by PySCF), and Psi4's DLPNO-CCSD(T) less its local MP2 in triple zeta, with its normal cut-offs, but for a tight one on pairs and looser ones on triples. The bases are jun-cc-pV(n+d)Z for H, B to F and Al to Cl, cc-pwCVnZ for the d block, and aug-cc-pwCVnZ less its highest diffuse shell for the heavier p block, with core potentials from Cu on. The d block's outer cores and the heavier p block's d shells are correlated, and other cores are frozen. On 14 small reactions of ours, the local approximation was 0.014 eV (0.6% of their mean size) from canonical CCSD(T) on average, and at most 0.04 eV (3%), and bound every complex a little too weakly.", "water": "With outer waters, a water molecule's chemical potential is the step from (H₂O)₁₂ to (H₂O)₁₃, by the means of about 16 searches of each. Without them, it's that of one molecule in the continuum, at 55.34 mol/L.", "properties": "Charges, spins and Wiberg's bond orders are of ωB97M-V's orbitals in SMD, in intrinsic atomic orbitals that are built on the free atoms' Hartree–Fock orbitals. The frontier levels are that calculation's too, where the lowest empty one is often a diffuse state, and the dipole is about the centre of mass.", "tests": "Of 464 species that were searched again with twice the starts, 13 came out over 14 kJ/mol lower with outer waters, which is 2.5 powers of ten in a constant, and 13 as much higher. The largest fall was 25 kJ/mol. Of 925 searches of outer waters on ions that had several, 1 ended over 25 kJ/mol above their middle one, or the lower of two. Such a stray is left out, but wouldn't be noticed in a complex with a ligand, which nearly always has only one. In 189 reactions with no outer waters, ωB97M-V/def2-QZVPPD was 2.9 kJ/mol from the main method on average (4.2% of their free energies' mean size). In 189 reactions with no outer waters, ωB97M-V by Psi4 was 0.9 kJ/mol from the main method on average (1.3% of their free energies' mean size).", "runs": "The runs below include those on rival forms, whose warnings needn't apply to the forms that are used."}, "results": [{"model": "with 12 outer waters", "equation": "[Cu(H₂O)₄]⁺ + C₂H₃N₃ ⇌ [Cu(C₂H₃N₃)(H₂O)₂]⁺ + 2 H₂O", "known_error": "Against 553 binding constants that were measured, or follow from measured constants, ωB97M-V's values with 12 outer waters were 2.5 powers of ten off on average (50% of their mean size), with a mean error of +1.8. The other methods' average misses were: PBE0-D3(BJ) 3.3, r²SCAN-D4 2.9, CCSD(T) 2.5 (on 131). Between like-charged cases that differ only in the ion or the ligand, the 2741 changes were off by 67% of their measured mean size, and 92% of the 1754 of a power of ten or more had the right sign. Within one oxidation state, the 2708 changes were off by 67% of their measured mean size, and 92% of the 1736 of a power of ten or more had the right sign. The check of ωB97M-V, whose marks were 2 powers of ten, 50% and 85%, was missed. For the 270 with a ligand that we class, like this one, as binding by one donor, the mean error was +0.3, with a standard deviation of 1.9. For the 8 with this case's charges, the mean error was +0.3, with a standard deviation of 1.5. For the 5 with this ion, the mean error was −1.1, with a standard deviation of 1.3. Too few have this ligand to give an error for those.", "scatter": "Independent searches of one solute's outer waters scatter by about 6 kJ/mol, which here is a standard deviation of about 1.4 in the value.", "log₁₀ K of binding": {"ωB97M-V": 3.6, "PBE0-D3(BJ)": 5.2, "r²SCAN-D4": 5.9, "CCSD(T)": 6.4}, "agreement": "The 4 methods agree in sign, and span 2.8, or 78% of ωB97M-V's value. They share the structures and the model of the water, whose errors aren't in that spread."}, {"model": "with no outer waters", "equation": "[Cu(H₂O)₄]⁺ + C₂H₃N₃ ⇌ [Cu(C₂H₃N₃)(H₂O)₂]⁺ + 2 H₂O", "known_error": "Against 553 binding constants that were measured, or follow from measured constants, ωB97M-V's values with no outer waters were 9.3 powers of ten off on average (185% of their mean size), with a mean error of +9.3. The other methods' average misses were: PBE0-D3(BJ) 10.0, r²SCAN-D4 10.1, LC-ωPBE-D3(BJ) 10.4, CCSD(T) 9.1 (on 188). Between like-charged cases that differ only in the ion or the ligand, the 2741 changes were off by 121% of their measured mean size, and 93% of the 1754 of a power of ten or more had the right sign. Within one oxidation state, the 2708 changes were off by 120% of their measured mean size, and 93% of the 1736 of a power of ten or more had the right sign. The check of ωB97M-V, whose marks were 2 powers of ten, 50% and 85%, was missed. For the 270 with a ligand that we class, like this one, as binding by one donor, the mean error was +6.9, with a standard deviation of 5.1. For the 8 with this case's charges, the mean error was +3.2, with a standard deviation of 1.3. For the 5 with this ion, the mean error was +1.9, with a standard deviation of 2.8. Too few have this ligand to give an error for those.", "log₁₀ K of binding": {"ωB97M-V": 4.9, "PBE0-D3(BJ)": 6.1, "r²SCAN-D4": 7.1, "LC-ωPBE-D3(BJ)": 6.8, "CCSD(T)": 7.7}, "agreement": "The 5 methods agree in sign, and span 2.8, or 57% of ωB97M-V's value. They share the structures and the model of the water, whose errors aren't in that spread.", "in_another_continuum": {"ωB97M-V in C-PCM": 4.3}}], "free_energy's_parts_kJ_per_mol": {"ωB97M-V energy in a vacuum": -40.8, "ωB97M-V SMD solvation": 15.2, "B3LYP-D4 nuclear motion, with spin and symmetry": -2.4, "total with no outer waters": -27.9, "ωB97M-V change to the model with outer waters": 7.5, "total with 12 outer waters": -20.4}, "species": [{"species": "[Cu(H₂O)₄]⁺", "spin": "singlet", "coordination_number": 4, "shape": "tetrahedral", "bonds_to_the_centre": [{"donor": "H₂O", "B3LYP-D4_lengths_Å": [2.13, 2.135, 2.158, 2.171], "ωB97M-V_bond_orders": [0.12, 0.11, 0.1, 0.1]}], "ωB97M-V_charges_e": {"Cu": 0.76, "H₂O, on average": 0.06}, "most_positive_proton": {"on": "O", "ωB97M-V_charge_e": 0.43, "B3LYP-D4_bond_length_Å": 0.97}, "ωB97M-V_levels_eV": {"highest filled": -8.526, "lowest empty": 0.333}, "ωB97M-V_dipole_D": 4.19, "ωB97M-V_SMD_solvation_energy_kJ_per_mol": -285.2, "CCSD_T1_diagnostic": 0.0129, "B3LYP-D4_zero_point_energy_kJ_per_mol": 247.7, "B3LYP-D4_symmetric_stretch_of_the_bonds_to_the_centre_cm⁻¹": 277, "symmetry_number": 12, "searched": {"relaxations by the learned potential": 264, "constitutions ranked by DFT": 9, "forms that DFT began to relax": 6}, "other_forms": [{"form": "[Cu(H₂O)₃]⁺", "spin": "singlet", "shape": "T-shaped", "donors": {"H₂O": 3}, "free_energy_above_it_with_no_outer_waters_kJ_per_mol": {"ωB97M-V": -3.2, "PBE0-D3(BJ)": -3.8, "r²SCAN-D4": -4.4, "LC-ωPBE-D3(BJ)": -6.5}}, {"form": "[Cu(H₂O)₂]⁺", "spin": "singlet", "shape": "linear", "donors": {"H₂O": 2}, "free_energy_above_it_with_no_outer_waters_kJ_per_mol": {"ωB97M-V": -0.9, "PBE0-D3(BJ)": -2.3, "r²SCAN-D4": 0.8, "LC-ωPBE-D3(BJ)": -6.2}}], "forms_compared_with_outer_waters": {"about": "Each is from its own search, and as DFT left it. Their free energies are by ωB97M-V and the learned potential's vibrations, and are unsure by about 10 kJ/mol. ", "forms": [{"form": "[Cu(H₂O)₄]⁺", "spin": "singlet", "shape": "tetrahedral", "donors": {"H₂O": 4}, "free_energy_kJ_per_mol": 0}, {"form": "[Cu(H₂O)₃]⁺", "spin": "singlet", "shape": "trigonal planar", "donors": {"H₂O": 3}, "free_energy_kJ_per_mol": 6}]}, "its_clusters_with_outer_waters": [{"hydrogen_bonds_given_to_the_outer_waters": 8, "hydrogen_bonds_taken_from_them": 4, "ωB97M-V_charge_on_them_e": 0.31, "B3LYP-D4_bonds_to_the_centre_Å": {"H₂O": [2.062, 2.175, 2.176, 2.201]}, "ωB97M-V_chemical_potential_less_that_with_no_outer_waters_kJ_per_mol": -1.8}, {"hydrogen_bonds_given_to_the_outer_waters": 8, "hydrogen_bonds_taken_from_them": 4, "ωB97M-V_charge_on_them_e": 0.32, "B3LYP-D4_bonds_to_the_centre_Å": {"H₂O": [2.064, 2.183, 2.183, 2.208]}, "ωB97M-V_chemical_potential_less_that_with_no_outer_waters_kJ_per_mol": -3.8}]}, {"species": "C₂H₃N₃", "spin": "singlet", "the_ligands'_movable_protons_are_on": {"ring N (like atom 1)": 1}, "most_positive_proton": {"on": "N", "ωB97M-V_charge_e": 0.379, "B3LYP-D4_bond_length_Å": 1.021}, "ωB97M-V_most_negative_donor's_charge_e": -0.29, "ωB97M-V_levels_eV": {"highest filled": -9.807, "lowest empty": 1.393}, "ωB97M-V_dipole_D": 6.31, "ωB97M-V_SMD_solvation_energy_kJ_per_mol": -44.7, "CCSD_T1_diagnostic": 0.0121, "B3LYP-D4_zero_point_energy_kJ_per_mol": 155.2, "symmetry_number": 1, "searched": {"relaxations by the learned potential": 132, "constitutions ranked by DFT": 2, "forms that DFT began to relax": 2}, "other_forms": [{"form": "C₂H₃N₃", "spin": "singlet", "the_ligands'_movable_protons_are_on": {"ring N (like atom 2)": 1}, "free_energy_above_it_with_no_outer_waters_kJ_per_mol": {"ωB97M-V": -2.3, "PBE0-D3(BJ)": -2.4, "r²SCAN-D4": -1.6, "LC-ωPBE-D3(BJ)": -3.5}}], "forms_compared_with_outer_waters": {"about": "Each is from its own search, and as DFT left it. Their free energies are by ωB97M-V and the learned potential's vibrations, and are unsure by about 10 kJ/mol. ", "forms": [{"form": "C₂H₃N₃", "spin": "singlet", "the_ligands'_movable_protons_are_on": {"ring N (like atom 1)": 1}, "free_energy_kJ_per_mol": 0}, {"form": "C₂H₃N₃", "spin": "singlet", "the_ligands'_movable_protons_are_on": {"ring N (like atom 2)": 1}, "free_energy_kJ_per_mol": 6}]}, "its_clusters_with_outer_waters": [{"hydrogen_bonds_given_to_the_outer_waters": 1, "hydrogen_bonds_taken_from_them": 2, "ωB97M-V_charge_on_them_e": -0.08, "ωB97M-V_chemical_potential_less_that_with_no_outer_waters_kJ_per_mol": 9.2}, {"hydrogen_bonds_given_to_the_outer_waters": 1, "hydrogen_bonds_taken_from_them": 2, "ωB97M-V_charge_on_them_e": -0.08, "ωB97M-V_chemical_potential_less_that_with_no_outer_waters_kJ_per_mol": 14.7}, {"hydrogen_bonds_given_to_the_outer_waters": 1, "hydrogen_bonds_taken_from_them": 3, "ωB97M-V_charge_on_them_e": -0.08, "ωB97M-V_chemical_potential_less_that_with_no_outer_waters_kJ_per_mol": 14.5}]}, {"species": "[Cu(C₂H₃N₃)(H₂O)₂]⁺", "spin": "singlet", "coordination_number": 3, "shape": "T-shaped", "opposite_each_other": ["H₂O and ring N (like atom 1) of C₂H₃N₃"], "bonds_to_the_centre": [{"donor": "ring N (like atom 1) of C₂H₃N₃", "B3LYP-D4_lengths_Å": [1.917], "ωB97M-V_bond_orders": [0.26]}, {"donor": "H₂O", "B3LYP-D4_lengths_Å": [1.96, 2.338], "ωB97M-V_bond_orders": [0.17, 0.05]}], "ωB97M-V_charges_e": {"Cu": 0.73, "C₂H₃N₃": 0.15, "H₂O, on average": 0.06}, "the_ligands'_movable_protons_are_on": {"ring N (like atom 1)": 1}, "most_positive_proton": {"on": "O", "ωB97M-V_charge_e": 0.443, "B3LYP-D4_bond_length_Å": 0.972}, "ωB97M-V_levels_eV": {"highest filled": -8.99, "lowest empty": 0.557}, "ωB97M-V_dipole_D": 3.68, "ωB97M-V_SMD_solvation_energy_kJ_per_mol": -253.1, "CCSD_T1_diagnostic": 0.0155, "B3LYP-D4_zero_point_energy_kJ_per_mol": 287.0, "symmetry_number": 1, "searched": {"relaxations by the learned potential": 176, "constitutions ranked by DFT": 16, "forms that DFT began to relax": 9}, "other_forms": [{"form": "[Cu(C₂H₃N₃)(H₂O)]⁺", "spin": "singlet", "shape": "linear", "donors": {"ring N (like atom 1) of C₂H₃N₃": 1, "H₂O": 1}, "the_ligands'_movable_protons_are_on": {"ring N (like atom 1)": 1}, "free_energy_above_it_with_no_outer_waters_kJ_per_mol": {"ωB97M-V": -1.4, "PBE0-D3(BJ)": -2.5, "r²SCAN-D4": 3.0, "LC-ωPBE-D3(BJ)": -4.0}}, {"form": "[Cu(C₂H₃N₃)(H₂O)₂]⁺", "spin": "singlet", "shape": "T-shaped", "donors": {"ring N (like atom 1) of C₂H₃N₃": 1, "H₂O": 2}, "the_ligands'_movable_protons_are_on": {"ring N (like atom 2)": 1}, "free_energy_above_it_with_no_outer_waters_kJ_per_mol": {"ωB97M-V": 8.1, "PBE0-D3(BJ)": 7.5, "r²SCAN-D4": 9.5, "LC-ωPBE-D3(BJ)": 7.9}}], "B3LYP-D4_harmonic_wavenumbers_cm⁻¹": "17i 32 43 73 81 151 169 172 203 253 319 405 429 456 605 641 713 730 814 912 973 1000 1094 1110 1187 1234 1317 1406 1474 1559 1572 1582 3287 3302 3566 3727 3745 3813 3820", "B3LYP-D4_atoms_Å": "Cu 0.000 0.000 0.000; C 2.961 2.052 1.955; C 2.394 1.618 0.774; N 1.285 0.897 1.104; N 1.139 0.863 2.410; N 2.145 1.556 2.913; H 3.841 2.648 2.180; H 2.701 1.772 -0.256; O -1.400 -0.637 1.760; O -1.060 -0.733 -1.477; H -1.618 -1.495 -1.246; H -0.844 -0.377 2.515; H -0.569 -1.000 -2.273; H 2.230 1.660 3.926; H -1.510 -1.597 1.853", "forms_compared_with_outer_waters": {"about": "Each is from its own search, and as DFT left it. Their free energies are by ωB97M-V and the learned potential's vibrations, and are unsure by about 10 kJ/mol. ", "forms": [{"form": "[Cu(C₂H₃N₃)(H₂O)₂]⁺", "spin": "singlet", "shape": "T-shaped", "donors": {"ring N (like atom 1) of C₂H₃N₃": 1, "H₂O": 2}, "the_ligands'_movable_protons_are_on": {"ring N (like atom 1)": 1}, "free_energy_kJ_per_mol": 0}, {"form": "[Cu(C₂H₃N₃)(H₂O)₃]⁺", "spin": "singlet", "shape": "tetrahedral", "donors": {"ring N (like atom 1) of C₂H₃N₃": 1, "H₂O": 3}, "the_ligands'_movable_protons_are_on": {"ring N (like atom 1)": 1}, "free_energy_kJ_per_mol": 5}, {"form": "[Cu(C₂H₃N₃)(H₂O)₂]⁺", "spin": "singlet", "shape": "T-shaped", "donors": {"ring N (like atom 1) of C₂H₃N₃": 1, "H₂O": 2}, "the_ligands'_movable_protons_are_on": {"ring N (like atom 2)": 1}, "free_energy_kJ_per_mol": 13}]}, "its_clusters_with_outer_waters": [{"hydrogen_bonds_given_to_the_outer_waters": 5, "hydrogen_bonds_taken_from_them": 3, "ωB97M-V_charge_on_them_e": 0.22, "B3LYP-D4_bonds_to_the_centre_Å": {"ring N (like atom 1) of C₂H₃N₃": [1.925], "H₂O": [1.97, 2.259]}, "ωB97M-V_chemical_potential_less_that_with_no_outer_waters_kJ_per_mol": -0.6}], "the_first_cluster's_B3LYP-D4_atoms_Å": "Cu 0.000 0.000 0.000; C 2.623 2.902 1.234; C 2.081 2.118 0.233; N 1.137 1.326 0.811; N 1.079 1.583 2.099; N 1.968 2.527 2.352; H 3.395 3.667 1.234; H 2.302 2.075 -0.830; O -1.734 -0.475 1.369; O -0.488 -1.324 -1.374; H -1.470 -1.475 -1.503; H -1.591 -0.023 2.230; H -0.138 -1.131 -2.287; H 2.066 2.876 3.346; H -1.609 -1.439 1.578; O -0.859 0.541 3.841; H -0.631 -0.395 4.065; H -0.110 0.872 3.288; O -2.513 -0.987 -4.432; H -2.969 -0.158 -4.642; H -2.821 -1.233 -3.527; O -4.111 -3.517 1.238; H -4.824 -3.852 1.802; H -4.333 -2.578 1.031; O -4.243 -0.888 0.445; H -4.905 -0.201 0.613; H -3.394 -0.572 0.847; O 0.164 -0.747 -3.906; H 0.638 -1.444 -4.384; H -0.777 -0.814 -4.211; O -0.443 -2.142 4.310; H 0.480 -2.425 4.392; H -0.769 -2.563 3.480; O -1.454 -3.119 1.932; H -2.382 -3.392 1.754; H -0.907 -3.455 1.180; O 2.022 3.347 4.947; H 1.221 2.927 5.358; H 2.776 3.013 5.457; O 0.168 -3.745 -0.186; H -0.084 -4.475 -0.771; H -0.009 -2.926 -0.705; O -3.293 -4.472 -1.211; H -3.614 -4.261 -0.303; H -2.403 -4.833 -1.080; O -3.060 -1.809 -1.862; H -3.144 -2.784 -1.715; H -3.596 -1.398 -1.145; O -0.212 2.152 5.967; H -0.528 1.561 5.238; H -0.934 2.782 6.115"}], "run_times": ["a search by a learned potential (OrbMol-v2, with a cheap continuum), with single points by B3LYP-D4 in C-PCM water in PySCF, 3 runs (3 to 16 atoms): 18 to 95 s each on 8 vCPUs (AMD EPYC).", "relaxation of the likeliest forms by B3LYP-D4 in C-PCM water, in PySCF, 3 runs (3 to 13 atoms): 17 to 305 s each on 4 vCPUs (AMD EPYC).", "a search by a learned potential (OrbMol-v2, with a cheap continuum), with single points and forces by B3LYP-D4 in C-PCM water in PySCF, 2 runs (13 to 18 atoms): 83 to 397 s each on 8 vCPUs (AMD EPYC, Intel Xeon).", "vibrations by B3LYP-D4 in C-PCM water, in PySCF, 7 runs (3 to 13 atoms): 5 to 323 s each on 4 vCPUs (AMD EPYC, Intel Xeon).", "def2-TZVPD single points in PySCF, in four functionals in SMD water, and in ωB97M-V also in C-PCM and a vacuum, 10 runs (3 to 18 atoms): 11 to 423 s each on 4 vCPUs (AMD EPYC).", "a search of outer waters by a learned potential (OrbMol-v2, with a cheap continuum), 13 runs (44 to 54 atoms): 517 to 1,258 s each on 32 vCPUs (AMD EPYC, Intel Xeon).", "relaxation with outer waters by B3LYP-D4 in C-PCM water, in PySCF, 13 runs (44 to 54 atoms): 387 to 1,343 s each on 16 vCPUs (AMD EPYC, Intel Xeon).", "def2-TZVPD single points in PySCF, in three functionals in SMD water, 13 runs (44 to 54 atoms): 438 to 1,766 s each on 16 vCPUs (AMD EPYC, Intel Xeon).", "vibrations with outer waters by B3LYP-D4 in C-PCM water, in PySCF, 9 runs (44 to 51 atoms): 1,102 to 1,591 s each on 32 vCPUs (AMD EPYC, Intel Xeon).", "relaxation of the likeliest forms by B3LYP-D4 in C-PCM water, in PySCF, 2 runs (12 to 18 atoms): 98 to 352 s each on 8 vCPUs (AMD EPYC, Intel Xeon).", "vibrations by B3LYP-D4 in C-PCM water, in PySCF, 2 runs (15 atoms): 151 to 170 s each on 16 vCPUs (AMD EPYC).", "a search for forms with more bound waters by a learned potential (OrbMol-v2, with a cheap continuum), with single points by B3LYP-D4 in C-PCM water in PySCF (18 atoms): 66 s on 8 vCPUs (AMD EPYC)."]}